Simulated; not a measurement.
{"material": "amorphous Sn₆₂Zn₃₈ oxide", "family": "amorphous oxide semiconductors", "design": {"base": "Sn", "second": "Zn", "second_percent": 38, "third": null, "third_percent": 0, "fourth": null, "fourth_percent": 0}, "nominal_atomic_percent": {"O": 61.83, "Sn": 23.66, "Zn": 14.5}, "method": "One cell of this glass, which learned potentials quenched from the melt and DFT then relaxed. One cell's values scatter about the glass's. Springs kept the hot anions from pairing. So fast a quench leaves more disorder than a real glass has, and the composition may really crystallise or unmix. VASP then calculated the cells in r²SCAN+rVV10 at one k-point, without spin. A cell counts as relaxed if no force is over 0.15 eV/Å. A learned potential proposes how the ions follow a strain or a field, and directions in which it slides are pinned. That can leave one cell's modulus a fifth too high. The moduli are Voigt's averages, an upper bound. Neighbours are counted within 1.32 times the cation's usual distance to its three nearest anions, and their means are over the cations. The mean bond length averages each kind of bond's median. The formation energy is from the elements' crystals and molecules, whose runs had their own cutoff and k-meshes, with no correction. The electrons' responses are plain r²SCAN's. The spectrum is of independent electrons on a finer mesh, with the empty bands raised by HSE06's shift. Tauc's line is fitted where α is 30,000 to 200,000 per cm, and no gap is given where it ends well below the cells' lowest transitions. The index is at 633 nm, from ε∞ in a finite field, with that spectrum's dispersion.", "check_against_measurements": {"summary": "Against measurements on dense films and bulk glasses of oxides and oxynitrides, this method's mean error, and its root-mean-square error in a change, were: density 1% low and 5% (45 cases); Young's modulus 18% low and 21% (29 cases); index 1% high and 3% (34 cases); dielectric constant κ 3% low and 37% (76 cases); Tauc gap 13% low and 23% (31 cases, and 1 with no value). Over amorphous materials of all sorts, they were 1% high and 2% for 50 bond lengths, and 1% high and 13% for 53 coordination numbers. No formation energy or thermal conductivity was compared.", "properties": {"density": {"bar": "met", "least_change_taken_as_resolved": "12%"}, "Young's modulus": {"bar": "missed, with an error in a change of 21% (23% among films), against a bar of 11% and 64% for predicting no change", "least_change_taken_as_resolved": "26%"}, "refractive index": {"bar": "missed, with an error in a change of 4.1% among films, against a bar of 3.5% and 19% for predicting no change", "least_change_taken_as_resolved": "7%"}, "dielectric constant κ": {"bar": "missed, with an error in a change of 37% (45% among films), against a bar of 15% and 90% for predicting no change", "least_change_taken_as_resolved": "57%"}, "mean bond length": {"bar": "missed, with an error in a change of 2.7% among films, against a bar of 2% and 22% for predicting no change", "least_change_taken_as_resolved": "4%"}, "mean coordination number": {"bar": "missed, with an error in a change of 13% (15% among films), against a bar of 10% and 69% for predicting no change", "least_change_taken_as_resolved": "17%"}}}, "atoms_in_the_cell": {"O": 63, "Sn": 24, "Zn": 15}, "density_g_per_cm3": 6.417, "youngs_modulus_gpa": 114.313, "mean_coordination": 5.564, "mean_bond_length_angstrom": 2.061, "formation_energy_ev_per_atom": -1.699, "bulk_modulus_gpa": 108.839, "shear_modulus_gpa": 43.139, "failures": [], "structure_from_the_learned_potential": {"cubic_cell_side_angstrom": 10.795, "positions_angstrom": {"O": [[8.618, 2.486, 8.457], [7.334, 10.508, 4.292], [7.221, 7.851, 5.744], [10.509, 1.517, 10.781], [9.231, 6.093, 1.235], [10.453, 4.181, 9.965], [5.652, 6.338, 0.21], [5.322, 1.883, 4.388], [2.833, 1.076, 3.958], [3.736, 7.931, 10.607], [5.947, 2.568, 7.413], [3.728, 10.186, 8.763], [6.582, 7.036, 2.479], [0.986, 9.075, 8.292], [3.044, 6.756, 7.963], [5.472, 10.259, 6.217], [8.275, 5.382, 6.971], [7.372, 1.561, 0.321], [8.842, 2.028, 3.102], [4.728, 1.988, 9.638], [10.194, 10.21, 5.085], [3.599, 7.121, 2.219], [7.913, 2.63, 5.544], [2.129, 4.343, 0.946], [8.917, 10.589, 1.465], [7.331, 8.454, 0.644], [9.184, 8.606, 3.442], [10.405, 3.746, 7.267], [4.012, 4.12, 6.277], [8.46, 6.445, 9.426], [0.245, 0.631, 2.729], [10.521, 7.325, 5.426], [4.87, 7.095, 4.787], [2.076, 9.767, 6.05], [2.334, 6.873, 5.343], [9.501, 9.731, 9.961], [1.989, 3.708, 8.618], [6.963, 0.09, 8.951], [1.852, 3.74, 4.045], [8.956, 8.468, 7.581], [10.288, 3.601, 1.799], [0.227, 6.392, 7.786], [1.717, 8.999, 3.379], [1.011, 6.684, 10.397], [3.831, 1.606, 1.307], [0.047, 8.561, 1.218], [5.704, 5.866, 7.583], [3.049, 1.687, 6.815], [7.39, 4.106, 9.975], [8.38, 0.4, 6.667], [4.837, 9.424, 3.069], [2.105, 1.185, 9.527], [5.962, 8.11, 8.763], [5.371, 10.12, 0.467], [4.251, 4.537, 9.531], [2.104, 9.967, 0.583], [0.135, 1.015, 7.845], [4.215, 4.318, 3.358], [9.827, 4.355, 4.408], [7.026, 4.38, 2.181], [1.06, 6.379, 2.361], [0.264, 1.735, 5.152], [6.734, 4.871, 4.812]], "Sn": [[2.084, 0.037, 7.778], [3.691, 0.307, 10.579], [1.417, 7.778, 6.819], [7.43, 5.624, 0.563], [5.567, 5.724, 3.482], [0.175, 2.855, 3.504], [2.03, 7.885, 1.004], [7.44, 10.315, 0.045], [6.765, 2.175, 9.297], [8.997, 8.641, 5.521], [8.012, 3.746, 3.816], [0.273, 5.205, 0.864], [0.084, 10.469, 0.641], [9.078, 10.773, 3.414], [3.515, 2.791, 4.811], [1.32, 10.684, 4.397], [6.584, 1.024, 5.737], [3.855, 3.086, 8.072], [8.973, 4.546, 8.663], [0.564, 2.473, 9.231], [7.35, 7.123, 7.691], [5.286, 8.194, 1.335], [4.612, 6.573, 9.269], [9.612, 2.014, 6.58]], "Zn": [[5.459, 9.821, 8.06], [5.876, 8.946, 4.73], [8.994, 10.384, 8.261], [3.312, 8.055, 3.987], [1.661, 5.57, 8.853], [0.273, 7.665, 3.566], [9.007, 2.263, 1.044], [10.27, 7.851, 9.176], [3.684, 3.371, 0.379], [4.461, 0.559, 2.89], [8.94, 8.001, 1.625], [6.447, 4.306, 6.613], [2.573, 5.118, 2.728], [3.95, 6.107, 6.239], [10.209, 5.411, 6.081]]}}, "structure_relaxed_by_dft": {"cubic_cell_side_angstrom": 10.777, "positions_angstrom": {"O": [[8.617, 2.465, 8.438], [7.294, 10.522, 4.261], [7.21, 7.854, 5.747], [10.487, 1.521, 10.761], [9.211, 6.075, 1.246], [10.435, 4.18, 9.945], [5.64, 6.309, 0.217], [5.321, 1.898, 4.372], [2.839, 1.076, 3.944], [3.722, 7.911, 10.598], [5.944, 2.546, 7.386], [3.72, 10.156, 8.746], [6.579, 7.034, 2.483], [0.982, 9.061, 8.28], [3.035, 6.754, 7.955], [5.445, 10.248, 6.197], [8.26, 5.381, 6.952], [7.348, 1.561, 0.323], [8.837, 2.028, 3.109], [4.726, 1.966, 9.61], [10.19, 10.209, 5.08], [3.603, 7.092, 2.227], [7.903, 2.632, 5.532], [2.117, 4.337, 0.95], [8.885, 10.579, 1.468], [7.317, 8.431, 0.633], [9.156, 8.603, 3.455], [10.388, 3.733, 7.241], [4.02, 4.111, 6.273], [8.444, 6.423, 9.423], [0.25, 0.621, 2.707], [10.504, 7.335, 5.433], [4.866, 7.088, 4.804], [2.076, 9.74, 6.027], [2.314, 6.842, 5.329], [9.491, 9.721, 9.957], [1.982, 3.695, 8.588], [6.962, 0.085, 8.929], [1.852, 3.739, 4.048], [8.944, 8.452, 7.593], [10.274, 3.592, 1.783], [0.224, 6.364, 7.781], [1.728, 8.979, 3.357], [1.004, 6.685, 10.384], [3.831, 1.612, 1.309], [0.043, 8.555, 1.236], [5.695, 5.852, 7.584], [3.045, 1.676, 6.8], [7.366, 4.095, 9.925], [8.365, 0.371, 6.631], [4.829, 9.405, 3.053], [2.1, 1.184, 9.513], [5.957, 8.101, 8.767], [5.364, 10.105, 0.463], [4.233, 4.528, 9.524], [2.106, 9.955, 0.583], [0.134, 0.996, 7.825], [4.211, 4.305, 3.349], [9.811, 4.363, 4.382], [7.018, 4.355, 2.157], [1.052, 6.373, 2.362], [0.27, 1.736, 5.135], [6.736, 4.889, 4.798]], "Sn": [[2.081, 0.026, 7.762], [3.686, 0.31, 10.561], [1.411, 7.754, 6.815], [7.424, 5.597, 0.545], [5.547, 5.728, 3.477], [0.179, 2.859, 3.489], [2.022, 7.882, 1.02], [7.429, 10.295, 0.041], [6.761, 2.168, 9.275], [8.986, 8.653, 5.539], [7.995, 3.744, 3.806], [0.268, 5.201, 0.862], [0.084, 10.461, 0.651], [9.055, 10.762, 3.412], [3.512, 2.787, 4.803], [1.328, 10.666, 4.373], [6.564, 1.032, 5.733], [3.849, 3.073, 8.064], [8.969, 4.538, 8.63], [0.557, 2.465, 9.208], [7.337, 7.115, 7.686], [5.282, 8.179, 1.328], [4.6, 6.56, 9.26], [9.6, 1.994, 6.556]], "Zn": [[5.453, 9.807, 8.039], [5.873, 8.938, 4.713], [8.994, 10.372, 8.251], [3.308, 8.035, 3.998], [1.662, 5.554, 8.852], [0.268, 7.655, 3.569], [8.98, 2.264, 1.043], [10.247, 7.83, 9.185], [3.675, 3.368, 0.391], [4.476, 0.565, 2.883], [8.916, 7.98, 1.639], [6.424, 4.3, 6.592], [2.567, 5.125, 2.739], [3.934, 6.092, 6.237], [10.194, 5.406, 6.055]]}}, "run_times": ["melt and quench on the learned potential PET-MAD-S 1.6, 5 runs (100 to 102 atoms): 2,978 to 4,493 s each on 16 vCPUs (AMD EPYC, Intel Xeon).", "r²SCAN+rVV10 relaxation in VASP, 6 runs (100 to 102 atoms): 742 to 2,107 s each on 16 vCPUs (AMD EPYC, Intel Xeon).", "r²SCAN response to a field in VASP, 4 runs (100 to 102 atoms): 1,697 to 2,863 s each on 16 vCPUs (AMD EPYC, Intel Xeon).", "r²SCAN+rVV10 force constants in VASP, 4 runs (100 to 102 atoms): 1,264 to 2,058 s each on 16 vCPUs (AMD EPYC).", "r²SCAN+rVV10 elastic constants in VASP, 6 runs (100 to 102 atoms): 2,138 to 6,429 s each on 16 vCPUs (AMD EPYC, Intel Xeon).", "HSE06 levels in VASP, 4 runs (100 to 102 atoms): 257 to 488 s each on 16 vCPUs (AMD EPYC, Intel Xeon).", "r²SCAN optical spectrum in VASP, 4 runs (100 to 102 atoms): 1,236 to 1,527 s each on 16 vCPUs (AMD EPYC, Intel Xeon).", "melt and quench on the learned potential PET-MAD-S 1.6 (with VASP's single points, to correct its pressure) (100 atoms): 3,223 s on 16 vCPUs (AMD EPYC)."]}